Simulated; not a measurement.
{"formula": "Ba6Pd2AgAu", "space_group": "R3", "property": "Bader charges", "method": {"name": "r²SCAN, with Bader's analysis of the density", "program": "our DFT code", "known_error": "In our tests on over 100 crystals, our DFT code's and VASP's mean charges of an element differed by 0.01 e in the median, and by about 0.3 e at most, in perchlorates, where our DFT code's match a calculation with all the electrons."}, "notes": ["A Bader charge is not an oxidation state: in a salt it's usually smaller, and in an alloy it also counts how the atoms share the space.", "Our own script averages the atoms' charges, and gives any maximum of the density on a bond between two like atoms of a non-metal or metalloid to those atoms.", "Electrons between the atoms, as in an electride, count as an atom's unless the density has a maximum there.", "The values leave out spin–orbit coupling."], "structure": {"cell": {"a": 8.089, "c": 22.651}, "sites": [["Ba", "9b", 0.0028, 0.3525, 0], ["Ba", "9b", 0.0059, 0.642, 0.5016], ["Pd", "3a", 0, 0, 0.2496], ["Pd", "3a", 0, 0, 0.7473], ["Ag", "3a", 0, 0, 0.4279], ["Au", "3a", 0, 0, 0.9262]], "relaxed_in": "r²SCAN", "starting_structure": "a calculated one from the Alexandria database"}, "values": {"mean_charges_e": {"Ba": 1.03, "Pd": -1.65, "Ag": -1.36, "Au": -1.53}, "mean_basin_volumes_Å3": {"Ba": 39.2, "Pd": 46.1, "Ag": 50.8, "Au": 49.7}}, "ground_state": {"method": "r²SCAN", "program": "our DFT code", "energy_above_hull_meV_per_atom": 48, "magnetic_order": "none"}, "run_times": {"this_property": ["Our DFT code, r²SCAN single point with Bader charges (10 atoms, 6×6×6 k-mesh): 20 s on 16 vCPUs (AMD EPYC)."]}}